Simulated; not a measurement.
{"formula": "SrHf15O31", "space_group": "P1", "property": "spin–orbit splittings at the band edges", "method": {"name": "r²SCAN with spin–orbit coupling", "program": "dft", "known_error": "In our tests on 11 semiconductors with no atom heavier than tellurium, r²SCAN's split-off energies were typically 5% under the measured ones (in Carrier and Wei, arXiv:cond-mat/0403409), while its gaps are usually too narrow, and its spin splittings have had only one test against measurement (Sakano et al., arXiv:1205.3005)."}, "notes": ["The bands, and so the gap, were made self-consistent with spin–orbit coupling, with no atom moved.", "But for a few atoms, the crystal's cell is nearly 4 copies of a smaller one. The smaller cell's bands and phonon branches are folded into this one's zone, so a gap may be direct, or a state or mode lie at Γ, only by that folding.", "The remaining notes are on the crystal's structure and ground state.", "The gap in r²SCAN is typically 20 to 30% too narrow, by our tests."], "structure": {"cell": {"a": 6.851, "b": 7.955, "c": 10.365, "alpha": 90.05, "beta": 90.13, "gamma": 92.01}, "sites": [["Sr", "1a", 0.001, 0.0013, -0.0016], ["Hf", "1a", 0.0034, 0.0113, 0.5029], ["Hf", "1a", 0.0167, 0.443, 0.4629], ["Hf", "1a", 0.0172, 0.4473, 0.9665], ["Hf", "1a", 0.2492, 0.7626, 0.7147], ["Hf", "1a", 0.2622, 0.197, 0.2518], ["Hf", "1a", 0.2687, 0.1976, 0.7559], ["Hf", "1a", 0.2762, 0.758, 0.2232], ["Hf", "1a", 0.4928, 0.5069, 0.5105], ["Hf", "1a", 0.5, 0.5141, 0.0007], ["Hf", "1a", 0.5124, 0.9444, 0.9618], ["Hf", "1a", 0.5205, 0.9523, 0.4665], ["Hf", "1a", 0.7464, 0.2577, 0.2114], ["Hf", "1a", 0.7491, 0.6757, 0.2657], ["Hf", "1a", 0.7551, 0.2618, 0.7155], ["Hf", "1a", 0.7658, 0.6906, 0.7516], ["O", "1a", 0.0386, 0.6345, 0.3113], ["O", "1a", 0.0437, 0.2635, 0.1207], ["O", "1a", 0.0465, 0.6241, 0.8206], ["O", "1a", 0.0511, 0.2423, 0.6054], ["O", "1a", 0.2068, 0.6084, 0.07], ["O", "1a", 0.2145, 0.585, 0.5687], ["O", "1a", 0.2177, 0.9601, 0.3604], ["O", "1a", 0.2497, 0.967, 0.8481], ["O", "1a", 0.2932, 0.3792, 0.3924], ["O", "1a", 0.2964, 0.9766, 0.1198], ["O", "1a", 0.2961, 0.9936, 0.6005], ["O", "1a", 0.2979, 0.3695, 0.9039], ["O", "1a", 0.4514, 0.7003, 0.8575], ["O", "1a", 0.4643, 0.3425, 0.1496], ["O", "1a", 0.4675, 0.335, 0.6486], ["O", "1a", 0.4764, 0.712, 0.363], ["O", "1a", 0.5429, 0.1312, 0.3309], ["O", "1a", 0.5431, 0.7386, 0.6131], ["O", "1a", 0.5504, 0.736, 0.1199], ["O", "1a", 0.5591, 0.1332, 0.8294], ["O", "1a", 0.6946, 0.0745, 0.088], ["O", "1a", 0.7172, 0.463, 0.3674], ["O", "1a", 0.7211, 0.0821, 0.5746], ["O", "1a", 0.7218, 0.4656, 0.8645], ["O", "1a", 0.7632, 0.8519, 0.8936], ["O", "1a", 0.7919, 0.4977, 0.1078], ["O", "1a", 0.795, 0.4867, 0.6045], ["O", "1a", 0.7995, 0.8773, 0.3844], ["O", "1a", 0.9664, 0.8358, 0.6448], ["O", "1a", 0.968, 0.2137, 0.357], ["O", "1a", 0.9809, 0.2311, 0.8448]], "relaxed_in": "r²SCAN", "starting_structure": "a calculated one from the Open Quantum Materials Database"}, "values": {"r²SCAN_gap_without_the_coupling_eV": 3.74, "r²SCAN_gap_with_the_coupling_eV": 3.74, "valence_top_at": "Γ", "conduction_bottom_at": "Γ", "valence_spin_splitting_meV": 3, "valence_spin_splitting_coefficient_α_eV_Å": "under 0.05", "conduction_spin_splitting_meV": 0, "conduction_spin_splitting_coefficient_α_eV_Å": "under 0.05"}, "ground_state": {"method": "r²SCAN", "program": "dft", "energy_above_hull_meV_per_atom": 69, "magnetic_order": "none"}, "notes_on_the_results": {"notes": ["Without the coupling, neither edge is a threefold level that lies clear of the other bands, so no split-off energy is given.", "Spins at the valence edge: the band's two branches lie 3.2 meV apart. The edge lies 0.042 Å⁻¹ from Γ, where time reversal makes them meet, and under 1 meV higher than the band there. Near Γ they have no splitting that is linear in k, or one with a coefficient under 0.05 eV Å. The fit gives about 0.041, which is too small to be resolved here.", "Spins at the conduction edge: the band's two branches lie within 1 meV of each other. Near Γ they have no splitting that is linear in k, or one with a coefficient under 0.05 eV Å. The fit gives about 0.028, which is too small to be resolved here."]}, "run_times": {"this_property": ["r²SCAN+SOC single point with band energies (47 atoms, 18 k-points, with a search for the band edges over many further k-points): 11 min on 16 vCPUs (AMD EPYC)."]}}